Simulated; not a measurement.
{"formula": "ZrFe4Al8", "space_group": "I4/mmm", "property": "surface energy and work function", "of": {"face": "(1 1 0)", "terminations": ["2 Fe, with 2 Al at 0.98 Å beneath it as cut", "2 Al, with 2 Al at 0.74 Å and ZrFe2 at 2.06 Å beneath it as cut"]}, "method": {"name": "r²SCAN on a slab", "program": "dft", "known_error": "In our r²SCAN tests on four faces of Fe and Ni, work functions were 0.25 to 1.0 eV too low, and Fe's mean surface energy matched measurement; other magnets' are untested."}, "notes": ["The slab was started in the crystal's magnetic order, and no other was tried at the face.", "The surface stress is rough: in our test on one face of a metal, it went from 0.8 to 1.9 N/m with the mesh and the thickness.", "The moments are sizes, for each element's outermost atoms, however deep those lie. Each is within a sphere whose radius is about 0.4 of its atom's shortest bond, so a change in that bond at the face changes the value by that alone.", "The cut breaks 33.2 Al–Al (2.79 to 3.16 Å), 26.6 Fe–Al (2.50 to 2.60 Å) and 6.6 Zr–Fe (3.28 Å) bonds per nm², for the two new faces together.", "The slab's two sides differ, so its energy and stress are their means, and any pair of numbers is in the order of the terminations.", "The slab is bare and stoichiometric. A learned potential (PET-OMat) chose its cut and starting positions, from which r²SCAN relaxed it, with its middle held. A reconstruction may have been missed, and no other thickness was tried.", "The remaining notes are on the crystal's structure and ground state.", "r²SCAN can give a metal moments that are too large, or that the real one lacks, and can choose the wrong order."], "values": {"mean_surface_energy_J_per_m2": 2.09, "work_function_eV": [4.11, 4.49], "mean_tensile_surface_stress_averaged_over_directions_N_per_m": 1.0, "outer_atoms_move_out_from_slab_middle_A": [{"Fe": -0.14}, {"Al": -0.03}], "moment_within_spheres_of_topmost_atoms_μB": [{"Fe": 2.75}, {"Fe": 1.86}], "their_moment_within_spheres_in_the_crystal_μB": [{"Fe": 1.89}, {"Fe": 1.89}]}, "structure": {"cell": {"a": 8.604, "c": 4.952}, "sites": [["Zr", "2a", 0, 0, 0], ["Fe", "8f", 0.25, 0.25, 0.25], ["Al", "8i", 0.3381, 0, 0], ["Al", "8j", 0.2838, 0.5, 0]], "relaxed_in": "r²SCAN", "starting_structure": "a calculated one from the Materials Project", "slab": {"atoms": 26, "thickness_A": 12.2, "surface_cell": {"a": 4.95, "b": 6.57, "gamma": 67.9}}}, "ground_state": {"method": "r²SCAN", "program": "dft", "energy_above_hull_meV_per_atom": 0, "magnetic_order": "ferromagnetic"}, "notes_on_the_results": {"notes": ["Another cut of this face gives 2.1 J/m²."]}, "run_times": {"this_property": ["The learned potential PET-OMat, first guess at the structure, which DFT may not use (13 atoms): 10 s on 4 vCPUs (AMD EPYC).", "The learned potential PET-OMat, screening and relaxations of candidate slabs, 3 runs (at most 96 atoms): from 83 s (1 face) to 3.8 min (12 faces) on 16 vCPUs (AMD EPYC), summing to 6.6 min.", "r²SCAN relaxation in a fixed cell, 5 runs (spin-polarised, cell with vacuum): from 82 s (52 atoms, 24 k-points, 5 steps) to 3.4 min (39 atoms, 36 k-points, 6 steps) on 16 vCPUs, summing to 11 min.", "r²SCAN single point, 9 runs (spin-polarised): from 22 s (13 atoms, 11×11×11 k-mesh) to 5.8 min (39 atoms, 81 k-points, cell with vacuum) on 16 vCPUs, summing to 17 min.", "Together these used 9.2 vCPU-hours.", "These runs were for 5 cuts of its faces together."]}}